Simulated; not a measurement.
{"what": "The passage of one Re atom through monolayer 1H-MoSe₂ with a vacancy of one Mo and three of its Se neighbours (cut from the upper face).", "series": ["Metals through monolayer 1H-MoSe₂ with a vacancy of one Mo and three of its Se neighbours (cut from the upper face) (the metal changes)", "Re through openings in monolayer 1H-MoSe₂ (the opening changes)"], "method": "Plane-wave PAW DFT in our DFT code, with a smooth cutoff about 450 eV, Gaussian smearing of 0.01 eV, a dipole correction and a search for lower electronic states at each minimum and top. Structures, and every value that names no other method, are from r²SCAN+rVV10 on Γ alone, at its own lattice constant. The values of HSE06+rVV10, rev-vdW-DF2, RPBE are single points at those structures, and not their own minima or saddles. HSE06's rVV10 has our DFT code's own fitted damping. RPBE has no dispersion. Each value under energies includes the change that r²SCAN+rVV10 gave on a Γ-centred 3×3 k-mesh. The periodic cell is neutral, with one guest, and the sheet free-standing, with no substrate, metal film or field. Energies are static, with no zero-point or thermal terms, and with collinear spin and no spin–orbit coupling.", "search": "The learned potential PET-MAD-S 1.6 proposed the structures: it dropped the atom on up to ten spots of each face (or of one, where they're alike) and put it at 16 random places in the sheet, all within 2.5 Å of the defect's middle. The minima and tops given here were then relaxed in r²SCAN+rVV10, with every atom free and the cell fixed, the tops by a climbing elastic band. The atom was also dropped into the widest channel, and straight over the potential's best landing, in r²SCAN+rVV10 itself. The path is the lowest over all those hops, which may be joined through copies by symmetry. Hops that looked far lower than the highest weren't climbed. No path was tried on which the atom stays behind in place of one of the sheet's, so a lower route may exist. The landings and the path were chosen on the coarser k-mesh. In choosing the deepest minimum, one more within 0.15 eV of the lowest was also compared on the finer one.", "lab_check": "The barriers are unchecked, as we found no measured one for a metal's passage through a known opening. Against related measurements, mostly on supported sheets or bulk crystals, r²SCAN+rVV10 missed two of our marks. Taking a top under the free atom's energy plus 0.3 eV as passable, it gave 4 of 5 reported outcomes (3 of them inferred with DFT's help), but not the only one that was blocked, Au at bilayer silica. For K on graphene it gave a binding 46% (0.46 eV) stronger, and a height just over 7% lower, than those on graphite, against marks of 25% and 7%. It met our marks on 6 bond lengths in graphene's holes (1.2% off on average; 4 are EXAFS fits of N-doped carbon powders) and on adatoms' sites and magnetism (5 of 6 right, but not Co's site).", "known_errors": "The search can miss a lower path or minimum. A second one, with other random starts and twice the effort, moved 5 of 58 random cases' barriers by over 0.1 eV: one down by 0.4 eV (53%), and four up by 8 to 14%. Another learned potential led DFT to a barrier over 0.1 eV lower in 2 of 27 (by 4 to 5%), and to such a deeper minimum in 1 of 28 (by 7% of its binding). Cells about twice as large moved 10 barriers by 0.05 eV on average (1.5% of their mean, but 45% of the smallest), and their binding energies by up to 7%, though the cases that depend most on the k-mesh weren't among them. In 4 cases VASP, on the same structures, differed by up to 0.02 eV in the barrier (at most 8%) and up to 0.13 eV in the binding energy (29% of that one).", "definitions": "A minimum counts if the guest has pulled none of the sheet's atoms from its place and lies within 3.3 Å of the defect's axis, or else only where no other was found. A landing is the lowest such one that an atom dropped from that side relaxed into, which can lie within the sheet, or at which the proposed paths stopped at over 2.2 Å from the middle on that side, if the way from there has the same top. A barrier is the path's top over that landing, so it leaves out the energy to get away again afterwards. The binding energy is the free atom's and the empty sheet's, less that of the deepest minimum that counts, which needn't lie on the path. A height is over the sheet's middle plane, as that lies about the atom. The solid metal is hcp Re.", "empty_sheet": {"cell": "Mo26Se51", "unstrained_lattice_constant_A": 3.304, "faces_are_alike": false, "widest_straight_channel_radius_to_the_nuclei_A": 1.8, "cell_moment_muB": {"r²SCAN+rVV10": 0.0, "HSE06+rVV10": 0.0, "rev-vdW-DF2": 0.0, "RPBE": 0.0}, "highest_filled_and_lowest_empty_level_from_the_upper_vacuum_eV": {"r²SCAN+rVV10": [-5.38, -4.5], "HSE06+rVV10": [-5.7, -4.41]}, "about": "This is the lowest form that was found from starts near the plain cut. One whose atoms have hopped to other sites could be lower.", "largest_move_as_the_opening_relaxed_A": 2.61, "rebuilt": "Its lowest form that was found, which is used here, has moved one Se from a height of -1.7 to 0.9 Å."}, "free_atom_moment_muB": {"r²SCAN+rVV10": 5.0, "HSE06+rVV10": 5.0, "rev-vdW-DF2": 5.0, "RPBE": 5.0}, "outcome": "From above the atom relaxes as far as it does from below, so no barrier was found on the way in. What holds it back is the depth of its minimum. From below, another drop stopped further out, at a height of -0.7 Å and 0.8 eV higher in r²SCAN+rVV10, and the hop in from there wasn't climbed.", "energies": {"barrier_from_above_eV": {"r²SCAN+rVV10": 0.0}, "barrier_from_below_eV": {"r²SCAN+rVV10": 0.0}, "binding_energy_eV": {"r²SCAN+rVV10": 7.58, "HSE06+rVV10": 7.16, "rev-vdW-DF2": 7.79, "RPBE": 6.93}, "deepest_minimum_over_the_solid_metal_eV": {"r²SCAN+rVV10": 0.38}}, "agreement": {"binding_energy": "The 4 functionals span 0.86 eV (11% of r²SCAN+rVV10's value), and agree on the sign."}, "landing_from_above": {"height_A": -0.13, "nearest_neighbours_A": {"Se": [2.42, 2.42, 2.44], "Mo": [2.95, 2.95, 3.17, 3.18]}, "guest_hirshfeld_moment_muB": 0.78, "guest_bader_charge_e": 0.25, "largest_move_of_a_sheet_atom_A": 0.73, "cell_moment_muB": {"r²SCAN+rVV10": 1.0, "HSE06+rVV10": 1.0, "rev-vdW-DF2": 1.0, "RPBE": 1.0}, "highest_filled_and_lowest_empty_level_from_the_upper_vacuum_eV": {"r²SCAN+rVV10": [-5.33, -4.9], "HSE06+rVV10": [-5.64, -4.81]}}, "structures": {"about": "Cartesian positions in Å, from r²SCAN+rVV10, of the guest and of 24 of the sheet's atoms about its way.", "cell": [[14.866, 8.583, 0.0], [-14.866, 8.583, 0.0], [0.0, 0.0, 17.0]], "empty": ["Mo 3.38 0.04 -0.09", "Se 4.93 -0.96 1.61", "Se 4.98 -0.91 -1.74", "Se -3.30 1.85 1.64", "Se -3.29 1.95 -1.73", "Se 1.49 -0.78 -1.33", "Mo -1.69 2.83 -0.02", "Se 0.00 1.38 0.90", "Se -1.67 4.69 1.64", "Mo 1.69 2.83 -0.02", "Se 3.30 1.85 1.64", "Se 3.29 1.95 -1.73", "Mo -1.67 -2.89 -0.21", "Se 0.00 -3.60 1.54", "Se 0.00 -3.84 -1.81", "Mo 1.67 -2.88 -0.21", "Se 3.24 -3.75 1.56", "Se 3.32 -3.85 -1.78", "Se -3.24 -3.75 1.56", "Se -3.32 -3.85 -1.78", "Se -4.93 -0.96 1.61", "Se -4.98 -0.91 -1.74", "Mo -3.38 0.04 -0.09", "Se -1.49 -0.77 -1.32"], "landing_from_above": ["Re -0.01 -0.20 -0.15", "Mo 3.17 -0.04 -0.12", "Se 4.83 -0.95 1.56", "Se 4.91 -0.91 -1.73", "Se -3.23 1.81 1.60", "Se -3.21 1.91 -1.69", "Se 1.58 -0.81 -1.88", "Mo -1.53 2.71 0.01", "Se 0.00 1.48 1.62", "Se -1.64 4.63 1.66", "Mo 1.54 2.72 0.02", "Se 3.23 1.81 1.61", "Se 3.21 1.91 -1.69", "Mo -1.60 -2.68 -0.18", "Se 0.00 -3.48 1.55", "Se 0.00 -3.77 -1.79", "Mo 1.59 -2.67 -0.18", "Se 3.19 -3.67 1.54", "Se 3.26 -3.78 -1.75", "Se -3.20 -3.67 1.53", "Se -3.26 -3.79 -1.75", "Se -4.84 -0.95 1.56", "Se -4.91 -0.91 -1.73", "Mo -3.18 -0.04 -0.12", "Se -1.58 -0.82 -1.88"]}, "run_times": ["relaxation with r²SCAN+rVV10 in our DFT code (3 atoms): 7 s on 8 vCPUs (AMD EPYC).", "starting structures, relaxed by the learned potential PET-MAD-S 1.6 (77 atoms): 65 s on 4 vCPUs (AMD EPYC).", "r²SCAN+rVV10 relaxations in our DFT code, with searches for lower electronic states, 34 runs (77 to 78 atoms): 201 to 2,275 s each on 16 vCPUs (AMD EPYC, Intel Xeon).", "a search for resting places and paths, by the learned potential PET-MAD-S 1.6 (78 atoms): 339 s on 8 vCPUs (AMD EPYC).", "single points in our DFT code, with searches for lower electronic states, by r²SCAN+rVV10, rev-vdW-DF2, RPBE, 5 runs (1 to 78 atoms): 41 to 1,633 s each on 16 vCPUs (AMD EPYC, AMD EPYC 9755, Intel Xeon).", "HSE06+rVV10 single point in our DFT code, started from r²SCAN+rVV10's, with searches for lower electronic states, 2 runs (78 atoms): 52 to 55 s each on one H100.", "HSE06+rVV10 single point in our DFT code, started from r²SCAN+rVV10's, with searches for lower electronic states, 2 runs (1 to 77 atoms): 19 to 182 s each on one H200.", "r²SCAN+rVV10 relaxation of the solid metal in our DFT code (2 atoms): 11 s on 8 vCPUs (AMD EPYC)."]}